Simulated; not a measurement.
{"formula": "CaV2O6", "space_group": "C2/m", "property": "relaxed structure and formation energy", "method": {"name": "r²SCAN", "program": "dft", "known_error": "On oxides and halides in our tests, it missed measured formation enthalpies by 0.07 eV per atom and volumes by 1% on average. Its competing phases and elements may have used one too. Put on one zero, their energies agreed within 0.13 meV per atom in nine of ten, but about one magnetic run in fifty ended in another state."}, "notes": ["The hull is built from a list of measured and predicted phases of these elements, in the same method. Most of those were relaxed by a learned potential and then loosely by DFT, which in a few left the potential's cell as it was.", "In our tests the cohesive energies of 22 transition metals missed by 0.4 eV per atom on average, and a compound carries its elements' errors in proportion.", "A label such as O1 counts that element's sites, in the structure's order.", "The formation energy is relative to fcc Ca, bcc V and O₂ molecules.", "The relaxed crystal is itself among the listed phases, one from the Materials Project.", "In our tests on thirteen oxides of pentavalent V, the gap in r²SCAN was from 13% narrower than the measured one to 30% wider, and more often wider."], "structure": {"cell": {"a": 10.114, "b": 3.636, "c": 7.131, "beta": 103.5}, "sites": [["Ca", "2a", 0, 0, 0], ["V", "4i", 0.2362, 0, 0.6712], ["O", "4i", 0.0902, 0, 0.7284], ["O", "4i", 0.246, 0, 0.3964], ["O", "4i", 0.3601, 0, 0.874]], "relaxed_in": "r²SCAN", "before_relaxation": {"source": "a calculated one from the Materials Project", "space_group": "C2/m", "cell": {"a": 10.053, "b": 3.643, "c": 7.138, "beta": 104.05}, "sites": [["Ca", "2a", 0, 0, 0], ["V", "4i", 0.2327, 0, 0.6695], ["O", "4i", 0.0832, 0, 0.723], ["O", "4i", 0.2498, 0, 0.3978], ["O", "4i", 0.3567, 0, 0.8769]]}}, "values": {"formation_energy_eV_per_atom": -2.817, "energy_above_hull_meV_per_atom": 0, "cohesive_energy_eV_per_atom": 5.98, "band_gap_eV": 3.2, "gap_is_direct": false, "least_direct_gap_eV": 3.23, "density_g_per_cm3": 3.1, "volume_Å3_per_atom": 14.17, "magnetic_order": "none", "dimensions_of_bonding": 3, "is_polar": false, "nearest_neighbours_Å": {"V–O": 1.62, "Ca–O": 2.33}, "neighbours": {"Ca": "6 O (2 at 2.33 and 4 at 2.35 Å) [CaO₆ octahedron, angles 79 to 101°]", "V": "5 O (2 at 1.62 to 1.68 and 3 at 1.90 to 1.99 Å, the nearest two 109° apart)", "O1": "1 V at 1.62 Å and 1 Ca at 2.33 Å", "O2": "3 V (2 at 1.90 and 1 at 1.99 Å)", "O3": "1 V at 1.68 Å and 2 Ca at 2.35 Å"}, "shortest_distances_of_other_pairs_Å": {"V–V": 3.11, "Ca–V": 3.61, "Ca–Ca": 3.64}, "lowest_mixture_of_other_formulas": [{"formula": "Ca2V2O7", "space_group": "P-1", "share_of_atoms": 0.611, "formation_energy_eV_per_atom": -3.016, "structure_is_from": "the Materials Project"}, {"formula": "V2O5", "space_group": "P4/n", "share_of_atoms": 0.389, "formation_energy_eV_per_atom": -2.478, "structure_is_from": "our own calculations"}], "energy_above_that_mixture_meV_per_atom": -11}, "measured": ["The measured enthalpy of formation is −2.682 eV per atom, at room temperature, taken here to be of the form with space group C2/m (quoted by Friedrich et al., arXiv:1811.08952, 2018).", "The measured bulk modulus is 49.1 GPa, at room temperature, by x-ray diffraction under pressure, on a powder (Giri et al., arXiv:2610.01290, 2026).", "A measured enthalpy of formation is usually for about 298 K, and from the elements in their standard states. It includes zero-point motion and the heat that the compound and its elements take up from 0 K, which a calculated formation energy leaves out.", "Measured: formation enthalpy -2330 kJ/mol (298 K).", "Measured: formation enthalpy -2329 kJ/mol (298 K, Kubaschewski's thermochemical tables)."], "notes_on_the_results": {"notes": ["DFT reaches this structure both by itself and after a learned potential has taken the relaxation's first steps. No distortion of lower symmetry was looked for, except any that an order of spins or orbitals brings, so the crystal may be unstable against one.", "Through its 6 O, Ca shares edges with 2 Ca, and corners with 6 V. Through its 5 O, V shares edges with 2 V, and corners with 3 Ca and 2 V (V–O–V 146°).", "The V₂O₅ in the mixture lies 12 meV per atom below a measured form, which is in space group Pmmn (COD 2020756).", "Another structure of this formula, one from our own calculations in space group C2/m too but 13% smaller in volume, lies 7 meV per atom above the crystal.", "No moments survive from a start with parallel spins.", "The band gap is indirect, from the zone-boundary point k = (1, 0, 0) to the zone-boundary point k = (0.5, 0.5, 0). The least direct gap lies at the zone-boundary point k = (1, 0, 0). Here k is in the reciprocal axes of the conventional cell."]}, "run_times": {"relaxation_and_ground_state": ["r²SCAN single point, 3 runs (9 atoms): from 6 s (80 k-points, spin-polarised) to 13 s (300 k-points) on 4 vCPUs, summing to 26 s.", "r²SCAN relaxation, 3 runs (9 atoms): from 4 s (100 k-points, 2 steps) to 15 s (80 k-points, 9 steps) on 4 vCPUs, summing to 32 s.", "r²SCAN single point with band energies, 2 runs (9 atoms, 100 k-points): 4 s (bands at 13 k-points) and 15 s (bands at 154 k-points) on 4 vCPUs.", "Together these used 5.1 vCPU-minutes."]}}